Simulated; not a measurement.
{"formula": "Y5ZrCu4", "space_group": "P4/mmm", "property": "electric field gradients and quadrupole couplings", "method": {"name": "r²SCAN", "program": "dft", "known_error": "In our tests on 74 crystals, none a known magnet or with a U, 83 quadrupole couplings lay typically 10% from the measured ones, but small ones can be far off, and in four salts with nearly degenerate d orbitals Fe's Mössbauer splittings were mostly 1.6 to 3 times too large."}, "notes": ["The gradients are those of the magnetic state, whose order, uneven filling of the orbitals or slight distortion can give a site a gradient or an asymmetry that the structure's symmetry forbids. An NQR line leaves out the hyperfine field of that order, which would split it."], "caution": "Some of these results are doubtful; see the notes after them.", "structure": {"cell": {"a": 3.444, "c": 18.641}, "sites": [["Y", "1a", 0, 0, 0], ["Y", "2g", 0, 0, 0.1865], ["Y", "2g", 0, 0, 0.3737], ["Zr", "1d", 0.5, 0.5, 0.5], ["Cu", "2h", 0.5, 0.5, 0.0922], ["Cu", "2h", 0.5, 0.5, 0.2801]], "relaxed_in": "r²SCAN", "starting_structure": "a calculated one from the Alexandria database"}, "values": {"sites": null}, "ground_state": {"method": "r²SCAN", "program": "dft", "energy_above_hull_meV_per_atom": 51, "magnetic_order": "antiferromagnetic"}, "notes_on_the_results": {"notes": ["The gradients are for atoms at rest. Vzz is the tensor's principal value of largest size, in 10²¹ V/m², and η its asymmetry. C_Q is the size of eQVzz/h, for ⁶³Cu, which has spin 3/2 and Q = −220 mb (Stone, IAEA, INDC(NDS)-0833, 2021). A site's number counts its element's sites in the structure's order. None is given as a value, since a gradient at Cu didn't settle.", "The gradient at Cu1 didn't settle, since its Vzz of about −0.12 changes by 0.06 on a coarser mesh of k-points.", "At Cu2, Vzz = −0.45 along c and η = 0, so ⁶³Cu has C_Q = 2.39 MHz and its NQR line at 1.19 MHz.", "By Löwdin's projections, Cu2's d orbitals hold 9.71 electrons, and dxy + dx²−y² − (dxz + dyz)/2 − dz² is 0.00, with z along the axis of Vzz. These counts move charge from anions to cations, so they compare only between sites with like neighbours, and to about 0.03 electron. A positive imbalance makes Vzz more positive, but uneven p orbitals, which aren't counted, often outweigh it.", "Vzz at other sites: Y1 +0.39, Y2 −0.41, Y3 −1.74, Zr +3.53. Vzz at Y1 is unsure, since it changes much with the k-points.", "At another element's site that isn't called unsure, a coarser mesh of k-points may change the gradient by up to a quarter, or by 0.04 × 10²¹ V/m² where it is small.", "The remaining notes are on the crystal's structure and ground state.", "Only some starts reach its moments, and DFT often gives such a metal moments that the real one lacks, so this one's may not be real."]}, "run_times": {"this_property": ["r²SCAN single point with electric field gradients, 2 runs (20 atoms, spin-polarised): 49 s (200 k-points) and 1.8 min (484 k-points) on 16 vCPUs (AMD EPYC).", "r²SCAN single point (20 atoms, 200 k-points, spin-polarised): 71 s on 16 vCPUs (AMD EPYC).", "Together these used 60 vCPU-minutes."]}}